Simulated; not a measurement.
{"material": "amorphous Ge₄₈Ag₁₃Te₂₆Se₁₃", "family": "infrared chalcogenide glasses", "design": {"base": "Ge", "second": "Se", "second_percent": 13, "third": "Te", "third_percent": 26, "fourth": "Ag", "fourth_percent": 13}, "nominal_atomic_percent": {"Ag": 13.0, "Ge": 48.0, "Se": 13.0, "Te": 26.0}, "method": "One cell of this glass, which learned potentials quenched from the melt and DFT then relaxed. One cell's values scatter about the glass's. The melts were cooled under a load, which was chosen to bring six trial glasses near their measured densities. So fast a quench leaves more disorder than a real glass has, and the composition may really crystallise or unmix. VASP then calculated the cells in r²SCAN+rVV10 at one k-point, without spin. A cell counts as relaxed if no force is over 0.15 eV/Å. A learned potential proposes how the ions follow a strain or a field, and directions in which it slides are pinned. That can leave one cell's modulus a fifth too high. The moduli are Voigt's averages, an upper bound. Neighbours are counted within 0.4 Å of the sum of their covalent radii but not across four-membered rings, and their means are over the atoms. The mean bond length averages each kind of bond's median. The formation energy is from the elements' crystals and molecules, whose runs had their own cutoff and k-meshes, with no correction. The electrons' responses are plain r²SCAN's. The spectrum is of independent electrons on a finer mesh, with the empty bands raised by HSE06's shift. Tauc's line is fitted where α is 100,000 to 400,000 per cm. The index is at 1550 nm, from that spectrum alone. The index leaves out the defects' absorption, below the Tauc gap or under 0.25 eV in r²SCAN. A nearly gapless cell's index can be a fifth from the others'.", "check_against_measurements": {"summary": "Against measurements on chalcogenide films and glasses, this method's mean error, and its root-mean-square error in a change, were: density 3% low and 4% (32 cases, and 1 with no value); Young's modulus 14% low and 20% (32 cases); index 7% high and 11% (18 cases); dielectric constant κ 4% high and 24% (8 cases, and 2 with no value); Tauc gap 22% low and 29% (27 cases). Over amorphous materials of all sorts, they were 1% high and 2% for 50 bond lengths, and 1% high and 13% for 53 coordination numbers. Between like materials the Tauc gap did no better than predicting no change. There were too few cases to judge dielectric constant κ. No formation energy or thermal conductivity was compared.", "properties": {"density": {"bar": "met", "least_change_taken_as_resolved": "10%"}, "Young's modulus": {"bar": "missed, with an error in a change of 20%, against a bar of 13% and 44% for predicting no change", "least_change_taken_as_resolved": "22%"}, "refractive index": {"bar": "missed, with an error in a change of 11%, against a bar of 3.5% and 22% for predicting no change", "least_change_taken_as_resolved": "13%"}, "mean bond length": {"bar": "missed, with an error in a change of 2.7% among films, against a bar of 2% and 22% for predicting no change", "least_change_taken_as_resolved": "4%"}, "mean coordination number": {"bar": "missed, with an error in a change of 13% (15% among films), against a bar of 10% and 69% for predicting no change", "least_change_taken_as_resolved": "17%"}}, "failed": {"Tauc gap, between like materials": "an error in a change of 29%, against a bar of 9% and 24% for predicting no change"}}, "doubts": ["Its gap in r²SCAN is under 0.25 eV on the spectrum's finer mesh, and defect levels often inflate such a cell's ε∞, which here is 23.2."], "atoms_in_the_cell": {"Ag": 12, "Ge": 46, "Se": 13, "Te": 25}, "density_g_per_cm3": 5.808, "youngs_modulus_gpa": 41.857, "mean_coordination": 3.625, "mean_bond_length_angstrom": 2.647, "formation_energy_ev_per_atom": 0.032, "refractive_index": 4.551, "bulk_modulus_gpa": 32.882, "shear_modulus_gpa": 16.251, "electronic_dielectric_constant": 23.199, "hse06_gap_between_levels_at_gamma_ev": 0.569, "failures": [], "structure_from_the_learned_potential": {"cubic_cell_side_angstrom": 13.507, "positions_angstrom": {"Ag": [[13.425, 11.0, 1.967], [0.985, 8.008, 1.466], [9.483, 7.525, 3.536], [12.87, 13.102, 8.133], [9.304, 10.925, 0.327], [2.734, 2.502, 7.716], [6.81, 2.265, 13.161], [11.016, 8.133, 5.972], [1.621, 4.634, 10.812], [12.721, 2.59, 7.835], [12.85, 3.37, 3.081], [0.258, 6.778, 6.515]], "Ge": [[5.183, 9.648, 13.338], [7.058, 0.041, 10.621], [6.179, 9.025, 6.656], [5.057, 3.198, 5.805], [4.127, 1.081, 11.583], [11.665, 13.29, 4.187], [9.392, 4.052, 4.459], [2.233, 9.554, 8.099], [3.985, 8.123, 7.115], [6.047, 6.46, 10.887], [6.465, 2.956, 9.017], [12.704, 10.338, 5.757], [9.038, 2.944, 11.978], [13.022, 10.468, 11.958], [11.853, 4.836, 12.112], [7.987, 4.579, 0.948], [2.987, 2.106, 0.104], [5.308, 7.89, 3.138], [0.729, 7.009, 11.338], [7.561, 11.585, 3.739], [6.726, 9.152, 10.708], [5.709, 5.982, 1.55], [12.58, 10.773, 9.483], [12.859, 2.338, 0.662], [1.229, 10.583, 4.252], [10.133, 10.707, 9.363], [1.882, 11.206, 11.993], [8.918, 2.902, 9.469], [10.121, 1.698, 4.472], [4.499, 6.277, 8.723], [9.333, 9.701, 7.26], [6.742, 1.949, 2.227], [4.686, 11.937, 12.056], [4.035, 12.008, 2.635], [3.468, 7.516, 4.778], [10.379, 1.378, 8.194], [1.268, 12.474, 9.799], [3.679, 4.713, 2.465], [12.192, 4.653, 9.555], [1.656, 12.947, 2.838], [6.177, 9.999, 2.179], [1.148, 3.732, 13.083], [10.341, 5.677, 6.071], [0.308, 1.153, 4.089], [9.922, 11.974, 2.715], [13.304, 8.972, 7.845]], "Se": [[1.176, 8.041, 4.22], [11.234, 12.161, 6.297], [3.578, 10.871, 4.793], [3.646, 2.319, 2.442], [2.716, 11.881, 7.977], [5.871, 11.403, 9.904], [6.147, 4.838, 7.454], [12.497, 7.168, 9.614], [7.613, 8.265, 8.44], [3.299, 5.053, 4.834], [11.471, 2.33, 12.056], [0.943, 1.016, 6.408], [6.982, 3.875, 3.879]], "Te": [[8.433, 1.084, 6.37], [2.736, 10.006, 0.928], [9.341, 1.207, 2.021], [4.38, 6.963, 12.957], [12.518, 8.16, 13.098], [9.681, 5.279, 8.678], [9.117, 5.636, 12.19], [5.092, 1.055, 7.966], [1.141, 0.207, 0.33], [11.443, 9.519, 3.49], [7.045, 12.844, 13.256], [10.396, 5.121, 2.294], [9.278, 9.39, 11.43], [9.767, 13.15, 10.166], [1.715, 1.542, 10.363], [8.201, 8.558, 1.239], [2.176, 5.163, 8.226], [7.064, 7.234, 4.965], [11.725, 12.118, 13.496], [2.629, 8.936, 10.635], [5.263, 3.667, 11.254], [5.916, 0.131, 4.046], [12.637, 4.428, 5.69], [7.332, 11.386, 6.456], [1.202, 5.262, 1.716]]}}, "structure_relaxed_by_dft": {"cubic_cell_side_angstrom": 13.628, "positions_angstrom": {"Ag": [[13.446, 11.23, 2.113], [0.259, 8.237, 1.816], [9.495, 7.392, 3.062], [13.247, 12.955, 8.124], [9.308, 11.085, 0.243], [2.762, 2.441, 7.985], [7.134, 2.357, 13.354], [10.083, 8.203, 5.692], [1.656, 4.667, 10.998], [12.81, 2.596, 7.72], [13.229, 3.427, 3.185], [0.588, 6.751, 6.74]], "Ge": [[5.07, 9.734, 13.541], [7.158, 0.069, 10.698], [6.209, 9.089, 6.678], [5.214, 3.286, 5.897], [4.161, 1.153, 11.757], [11.884, 13.311, 4.204], [9.58, 4.001, 4.475], [2.29, 9.619, 8.175], [4.019, 8.168, 7.157], [6.068, 6.56, 11.021], [6.599, 3.052, 9.113], [12.797, 10.254, 5.768], [9.265, 3.031, 12.056], [13.196, 10.634, 12.057], [12.155, 4.888, 12.109], [8.145, 4.702, 0.806], [2.978, 2.121, 0.174], [5.296, 7.926, 3.115], [0.656, 7.07, 11.35], [7.578, 11.727, 3.724], [6.691, 9.311, 10.851], [5.653, 5.939, 1.545], [12.683, 10.888, 9.593], [13.012, 2.372, 0.744], [1.211, 10.617, 4.328], [10.226, 10.812, 9.412], [2.001, 11.304, 12.152], [9.061, 2.934, 9.533], [10.34, 1.64, 4.528], [4.565, 6.383, 8.836], [9.252, 9.928, 7.318], [6.826, 2.0, 2.269], [4.799, 12.138, 12.305], [3.954, 11.922, 2.623], [3.515, 7.535, 4.828], [10.539, 1.414, 8.244], [1.407, 12.52, 9.959], [3.584, 4.834, 2.504], [12.355, 4.756, 9.446], [1.696, 13.098, 2.93], [6.165, 10.066, 2.215], [1.165, 3.79, 13.26], [10.416, 5.714, 6.049], [0.349, 1.159, 4.246], [10.03, 12.105, 2.711], [13.459, 9.127, 7.949]], "Se": [[1.187, 8.056, 4.431], [11.448, 12.196, 6.369], [3.518, 11.064, 4.909], [3.705, 2.423, 2.475], [2.889, 11.903, 8.122], [5.868, 11.57, 10.068], [6.265, 4.962, 7.578], [12.544, 7.336, 9.526], [7.618, 8.45, 8.547], [3.318, 5.088, 4.914], [11.692, 2.404, 12.121], [1.013, 0.967, 6.591], [7.139, 3.892, 3.954]], "Te": [[8.636, 1.033, 6.421], [2.599, 9.859, 1.141], [9.472, 1.168, 2.083], [4.346, 7.045, 13.049], [12.545, 8.286, 13.05], [9.765, 5.327, 8.682], [9.437, 5.718, 12.23], [5.231, 1.199, 7.968], [1.141, 0.207, 0.402], [11.563, 9.332, 3.564], [7.249, 13.062, 13.352], [10.506, 4.971, 2.177], [9.275, 9.515, 11.466], [9.883, 13.284, 10.204], [1.711, 1.492, 10.512], [8.157, 8.68, 1.079], [2.276, 5.131, 8.434], [7.169, 7.365, 4.94], [11.805, 12.205, 13.611], [2.567, 8.974, 10.723], [5.428, 3.63, 11.439], [5.903, 0.144, 3.982], [12.784, 4.587, 5.721], [7.162, 11.512, 6.447], [1.103, 5.395, 1.734]]}}, "run_times": ["melt and quench on the learned potential PET-MAD-S 1.6 (with VASP's single points, to correct its pressure), 6 runs (96 to 104 atoms): 5,100 to 8,414 s each on 4 vCPUs (AMD EPYC).", "r²SCAN+rVV10 relaxation in VASP, 6 runs (96 to 104 atoms): 728 to 2,753 s each on 16 vCPUs (AMD EPYC, Intel Xeon).", "r²SCAN response to a field in VASP, with no result, 3 runs: 94 to 131 s each on 16 vCPUs (AMD EPYC).", "r²SCAN+rVV10 elastic constants in VASP, 6 runs (96 to 104 atoms): 672 to 1,789 s each on 16 vCPUs (AMD EPYC).", "HSE06 levels in VASP, 4 runs (96 to 104 atoms): 207 to 352 s each on 16 vCPUs (AMD EPYC).", "r²SCAN optical spectrum in VASP, 4 runs (96 to 104 atoms): 402 to 673 s each on 16 vCPUs (AMD EPYC).", "r²SCAN response to a field in VASP (96 atoms): 4,185 s on 16 vCPUs (Intel Xeon).", "r²SCAN+rVV10 force constants in VASP (96 atoms): 852 s on 16 vCPUs (AMD EPYC)."]}